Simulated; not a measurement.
{"formula": "Ni2PdSb", "space_group": "Pmmn", "property": "optical response and colour of a metal", "method": {"name": "r²SCAN", "program": "dft", "known_error": "In our tests on 21 metals, its reflectance near 633 nm missed the measured one by 4 percentage points in the median, but by 19 to 28 in copper, TiN and AuAl₂, and in an earlier test by 38 in VN."}, "notes": ["The spectrum is that of independent particles, without local fields or spin–orbit coupling. The free electrons' damping isn't calculated, but taken as 0.1 eV. The transitions between bands are smeared by 0.1 eV, and their lifetimes, which would smooth peaks and dips, are left out.", "A reflectance is a flat surface's at normal incidence, and the colour is that of its mirror reflection in daylight. They and ε are means over polarisations. The film is free-standing and has that mean ε, and the sunlight is AM1.5G. The sphere is far smaller than the wavelength, and a value for a range is a mean over photon energy.", "The lowest plasmon is taken as the first energy at which ε₁ rises through zero with an ε₂ under 2, or under 5 if that zero is sharp. The strongest peak of energy loss can lie far higher. Over 8 eV ε₁ often grazes zero, so the plasmon can be many eV wide, and another zero could have counted. Its energy hasn't been tested against measurement."], "values": {"unscreened_plasma_energy_of_free_electrons_eV": 5.4, "least_unscreened_plasma_energy_over_polarisations_eV": 4.97, "polarisation_of_plasmon_and_onset": "along a", "lowest_plasmon_eV": 15.32, "interband_onset_eV": null, "reflectance_percent": {"450 nm": 44, "550 nm": 50, "633 nm": 51, "650 nm": 52}, "permittivity_at_633_nm": {"ε1": -1.4, "ε2": 15}, "interband_ε2": {"0.5 eV": 39, "0.75 eV": 24, "1 eV": 20, "1.25 eV": 17, "1.5 eV": 15, "2 eV": 15, "3 eV": 12, "5 eV": 7.4}, "plasmonic_quality_−ε1/ε2_at_633_nm": 0.09, "colour_CIELAB": {"L*": 76, "a*": 0, "b*": 5, "C*": 5}, "sunlight_absorbed_by_an_opaque_piece_percent": 41, "daylight_through_a_10_nm_film_percent": 31, "width_of_hyperbolic_range_eV": 0.0, "absorption_of_a_small_sphere_in_water_um2_per_um3": {"400 to 700 nm": 19, "700 to 1350 nm": 7.3}, "mean_interband_ε2_from_800_to_2500_nm": 21}, "structure": {"origin_choice": 2, "cell": {"a": 4.326, "b": 5.682, "c": 4.494}, "sites": [["Ni", "4e", 0.25, 0.001, 0.1875], ["Pd", "2a", 0.25, 0.25, 0.6919], ["Sb", "2b", 0.25, 0.75, 0.7087]], "relaxed_in": "r²SCAN", "starting_structure": "a calculated one from the Alexandria database"}, "ground_state": {"method": "r²SCAN", "program": "dft", "energy_above_hull_meV_per_atom": 76, "magnetic_order": "none"}, "notes_on_the_results": {"notes": ["The free electrons' plasma energy is 5.40 eV (5.9 along a, 5.0 along b and 5.3 along c). The plasmon is given for light polarised along a, where the crystal conducts best. That polarisation's ε₁ first rises through zero at 2.45 eV, but with an ε₂ of 12 that is too damped to count as a plasmon. The lowest zero that is sharp, or has little loss, is the plasmon at 15.32 eV.", "Up to 8 eV, the mean ε₂ of the transitions between bands has a local peak of 9.2 at 5.5 eV. For light polarised along a, the ε₂ of the transitions between bands is already over 1 at 0.3 eV, the lowest energy that is looked at, so no onset is given. A clear window, in which it stays under 1 just above the plasmon, is looked for only where the plasmon lies under 5 eV.", "At 633 nm, depending on the polarisation, it reflects 51% along a, 52% along b and 49% along c, a contrast of 3 points.", "The absorption of a small sphere of it in water has no strong, clear peak between 0.5 and 5 eV, but rises to 44 μm² per μm³ by 5 eV. The sphere's plasmon needs ε₁ near −3.5 and a small ε₂.", "From 2.45 eV to 3.91 eV, ε₁ is negative for one polarisation and positive for another, and that is the widest of several such stretches. But to count as hyperbolic it has to be larger in size than ε₂ in both, and no such range is 0.05 eV wide. Within that stretch it comes nearest at 3.68 eV, where ε is −0.78 + 8.4i along a, −0.04 + 8.2i along b and 0.91 + 8.8i along c."]}, "run_times": {"this_property": ["r²SCAN single point with independent-particle optics (8 atoms, 500 k-points, 137 bands, k·p interpolation between the k-points): 2.3 min on 4 vCPUs (AMD EPYC)."]}}